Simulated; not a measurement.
{"formula": "Sc4C2SeS", "space_group": "P-6m2", "property": "band gap", "method": {"name": "HSE06, without phonons or spin–orbit coupling, but for the values that name the coupling", "program": "dft", "known_error": "In our tests on 27 semiconductors to which it gave under 1 eV, HSE06 missed the measured gap by 0.2 eV on average."}, "notes": ["The change that spin–orbit coupling makes to the gap is from HSE06 made self-consistent with it.", "In our tests on 16 gaps under 4 eV, HSE06 with the coupling was 0.2 eV narrower than measured on average, and it can be 1 eV narrower in an ionic crystal."], "caution": "Some of these results are doubtful; see the notes after them.", "values": {"band_gap_eV": 0.13, "gap_type": "indirect", "valence_top_at": "Γ", "conduction_bottom_at": "M", "least_direct_gap_eV": 1.3, "least_direct_gap_at": "M", "band_gap_with_spin_orbit_eV": 0.0}, "structure": {"cell": {"a": 3.478, "c": 12.111}, "sites": [["Sc", "2g", 0, 0, 0.3552], ["Sc", "2h", "1/3", "2/3", 0.1547], ["C", "2i", "2/3", "1/3", 0.2546], ["Se", "1a", 0, 0, 0], ["S", "1d", "1/3", "2/3", 0.5]], "relaxed_in": "r²SCAN", "starting_structure": "a calculated one from the Open Quantum Materials Database"}, "ground_state": {"method": "r²SCAN", "program": "dft", "energy_above_hull_meV_per_atom": 5, "band_gap_eV": 0.0, "magnetic_order": "none"}, "notes_on_the_results": {"notes": ["With the coupling, the bands touch or nearly do, so any gap is under 0.05 eV.", "The real crystal may still have a narrow gap.", "The remaining notes are on the crystal's structure and ground state.", "The ground state's bands, in r²SCAN, touch or overlap only slightly, and that functional can close a real gap."]}, "run_times": {"this_property": ["HSE06 single point with band energies (8 atoms, 192 k-points, bands at 2 k-points): 24 s on 16 vCPUs (AMD EPYC).", "r²SCAN+SOC single point with band energies (8 atoms, 300 k-points, with a search for the band edges over many further k-points): 9 s on 16 vCPUs (AMD EPYC).", "HSE06+SOC single point (8 atoms, 192 k-points): 1.7 min on 16 vCPUs (AMD EPYC).", "Together these used 36 vCPU-minutes."]}}